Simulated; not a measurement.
{"formula": "CdSe", "space_group": "F-43m", "property": "point defect", "of": {"defect": "F on Se's site"}, "method": {"name": "r²SCAN+rVV10 supercell at one k-point, searched from several starting structures in PBEsol, corrected for its size, and set against HSE06's band edges", "program": "VASP 6.6.1, with our DFT code for the band edges and the permittivity, and pydefect 0.10.1 for the correction", "known_error": "Twenty donors' levels were 0.15 eV from measured ones on average, but the seven deeper than 0.1 eV were 0.4 off and the worst 1.4; formation energies were 0.5 eV off for Schottky and Frenkel pairs, nearly all in halides, and a like calculation of neutral oxygen vacancies was 0.8 eV off."}, "notes": ["Charges from +1 to −1 were calculated, in a supercell of 54 atoms whose images lie 12.9 Å apart. There, at one mean-value k-point, away from Γ, VASP relaxed ten defect structures with PBEsol, and then, with r²SCAN+rVV10, the best at each charge that the defect held. A relaxation stops, often at its first step in the second functional, once it is predicted to gain under 4 meV more in the first or 8 meV in the second, and that gain is counted. One that runs out of steps may have up to 50 meV left. The size correction (after Kumagai and Oba) uses a static permittivity of 9.9.", "A DX centre isn't ruled out, since the search has missed that deep state of charge −1 in other such donors. Only the nearest neighbours are listed, so longer bonds may be left out."], "caution": "The crystal's structure or ground state is in some doubt; see the notes after the results.", "structure": {"cell": {"a": 6.101}, "sites": [["Cd", "4a", 0, 0, 0], ["Se", "4c", 0.25, 0.25, 0.25]], "relaxed_in": "r²SCAN+rVV10", "starting_structure": "a calculated one from the Materials Project"}, "values": {"host_band_gap_eV": 1.52, "stable_charges": [1, 0], "transition_levels": [{"charges": "+1/0", "above_valence_band_eV": 1.51, "below_conduction_band_eV": 0.01, "kind": "shallow donor"}], "formation_energy_with_fermi_level_at_valence_band_top_eV": {"+1": -0.03, "0": 1.48, "-1": 3.18}, "formation_energy_with_fermi_level_in_mid_gap_eV": 0.73, "growth_for_these_energies": {"favours_the_defect": "most", "chemical_potentials_from_elements_at_0_K_eV": {"F": -3.79, "Se": -1.45}, "in_equilibrium_with": ["elemental Cd", "solid CdF₂ from the Materials Project"]}}, "ground_state": {"method": "r²SCAN+rVV10", "program": "our DFT code", "energy_above_hull_meV_per_atom": 0, "magnetic_order": "none"}, "notes_on_the_results": {"notes": ["Aligned by the mean electrostatic potential, HSE06's valence-band top lies 0.27 eV below r²SCAN+rVV10's, and its conduction-band bottom 0.24 eV above r²SCAN+rVV10's, whose gap is 1.01 eV with the supercell's settings. Unless it is said below, a deep level stays put while those edges move, so its depth changes by that edge's shift.", "The level (+1/0) is shallow: no deeper state of its electron was found by a search that began in PBEsol, and a hydrogen-like model with a calculated band mass of 0.11 free-electron masses binds it by roughly 0.015 eV. No negative state was found to be stable in the gap (though the crossing (+1/−1) lies only 0.09 eV inside the conduction band).", "At a charge of +1, it has 3 Cd at 2.30 to 2.68 Å, where Se had 4 Cd at 2.64 Å, and lies 0.5 Å off the site.", "At a charge of −1 it or the atoms near it can rearrange, but the best such structure that was found misses being stable by 0.19 eV where it comes nearest: it has 3 Cd at 2.21 to 2.82 Å, where Se had 4 Cd at 2.64 Å, and lies 1.2 Å off the site, and 2 Cd atoms have moved 0.8 Å towards the defect's site.", "F₂ is taken as no richer than at 1000 K and 1 bar, and all else is at 0 K. With the Fermi level less than 0.03 eV above the valence-band top its energy is below zero, so it would form until it had pushed the Fermi level back.", "The remaining notes are on the crystal's structure and ground state.", "At its size, the gap in r²SCAN+rVV10 is typically 20 to 40% too narrow, by our tests, and can be under half the real one."]}, "run_times": {"this_property": ["Our DFT code, r²SCAN single point, 2 runs (2 atoms): 3 s (6×6×6 k-mesh) and 4 s (9×9×9 k-mesh) on 4 vCPUs (Intel Xeon).", "Our DFT code, r²SCAN single point with band energies, 3 runs (2 atoms): from 3 s (6×6×6 k-mesh, bands at 2 k-points) to 4 s (7×7×7 k-mesh, bands at 4 k-points) on 4 vCPUs, summing to 11 s.", "Our DFT code, HSE06 single point with band energies (2 atoms, 7×7×7 k-mesh, bands at 1 k-point): 12 s on 16 vCPUs (AMD EPYC).", "Our DFT code, r²SCAN DFPT Γ-point phonons, permittivity and Born charges with their ground state (2 atoms, 7×7×7 k-mesh, 10×10×10 k-mesh for the density and further k-points of its own for the field's response): 19 s on 4 vCPUs (AMD EPYC).", "pydefect, finite-size charge corrections, 9 runs: 2 to 3 s each on 4 vCPUs, summing to 20 s.", "Its runs, timed or not, include those on the perfect crystal, and any on an element, but not those behind its hull of competing phases."]}}